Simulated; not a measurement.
{"formula": "Mg5PtAu2", "space_group": "Pbam", "property": "optical response and colour of a metal", "method": {"name": "r²SCAN", "program": "dft", "known_error": "In our tests on 21 metals, its reflectance near 633 nm missed the measured one by 4 percentage points in the median, but by 19 to 28 in copper, TiN and AuAl₂, and in an earlier test by 38 in VN."}, "notes": ["The spectrum is that of independent particles, without local fields or spin–orbit coupling. The free electrons' damping isn't calculated, but taken as 0.1 eV. The transitions between bands are smeared by 0.1 eV, and their lifetimes, which would smooth peaks and dips, are left out.", "A reflectance is a flat surface's at normal incidence, and the colour is that of its mirror reflection in daylight. They and ε are means over polarisations. The film is free-standing and has that mean ε, and the sunlight is AM1.5G. The sphere is far smaller than the wavelength, and a value for a range is a mean over photon energy.", "r²SCAN puts the filled d bands of Au too high, so any transitions from them begin too low, in a true metal by some tenths of an eV.", "The lowest plasmon is taken as the first energy at which ε₁ rises through zero with an ε₂ under 2, or under 5 if that zero is sharp. The strongest peak of energy loss can lie far higher. Over 8 eV ε₁ often grazes zero, so the plasmon can be many eV wide, and another zero could have counted. Its energy hasn't been tested against measurement."], "structure": {"cell": {"a": 5.753, "b": 11.109, "c": 4.481}, "sites": [["Mg", "2a", 0, 0, 0], ["Mg", "4g", 0.1248, 0.2692, 0], ["Mg", "4h", 0.1607, 0.6048, 0.5], ["Pt", "2c", 0, 0.5, 0], ["Au", "4h", 0.1335, 0.8589, 0.5]], "relaxed_in": "r²SCAN", "starting_structure": "a calculated one from the Alexandria database"}, "values": {"unscreened_plasma_energy_of_free_electrons_eV": 6.25, "least_unscreened_plasma_energy_over_polarisations_eV": 5.98, "polarisation_of_plasmon_and_onset": "none, as they are those of the mean ε", "lowest_plasmon_eV": 9.23, "interband_onset_eV": null, "reflectance_percent": {"450 nm": 72, "550 nm": 80, "633 nm": 81, "650 nm": 81}, "permittivity_at_633_nm": {"ε1": -21, "ε2": 13}, "interband_ε2": {"0.5 eV": 97, "0.75 eV": 79, "1 eV": 50, "1.25 eV": 33, "1.5 eV": 21, "2 eV": 12, "3 eV": 5.6, "5 eV": 3.2}, "plasmonic_quality_−ε1/ε2_at_633_nm": 1.7, "colour_CIELAB": {"L*": 92, "a*": -2, "b*": 6, "C*": 6}, "sunlight_absorbed_by_an_opaque_piece_percent": 19, "daylight_through_a_10_nm_film_percent": 30, "width_of_hyperbolic_range_eV": 0.0, "absorption_of_a_small_sphere_in_water_um2_per_um3": {"400 to 700 nm": 18, "700 to 1350 nm": 2.1}, "mean_interband_ε2_from_800_to_2500_nm": 53}, "ground_state": {"method": "r²SCAN", "program": "dft", "energy_above_hull_meV_per_atom": 32, "magnetic_order": "none"}, "notes_on_the_results": {"notes": ["The free electrons' plasma energy is 6.25 eV (6.0 along a, 6.4 along b and 6.4 along c). With the transitions between bands, the lowest plasmon lies at 9.23 eV, where the mean ε₁ rises through zero and ε₂, with the free electrons' part, is 1.7.", "The mean ε₂ of the transitions between bands is already over 1 at 0.3 eV, the lowest energy that is looked at, so no onset is given. A clear window, in which it stays under 1 just above the plasmon, is looked for only where the plasmon lies under 5 eV.", "The absorption of a small sphere of it in water has no strong, clear peak between 0.5 and 5 eV, but rises to 139 μm² per μm³ by 5 eV. The sphere's plasmon needs ε₁ near −3.5 and a small ε₂."]}, "run_times": {"this_property": ["r²SCAN single point with independent-particle optics (16 atoms, 210 k-points, 105-point k-mesh for the optics, 204 bands, k·p interpolation between the k-points): 5.4 min on 4 vCPUs (Intel Xeon)."]}}